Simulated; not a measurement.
{"formula": "Ba8As5I", "space_group": "I-4", "property": "spin–orbit splittings at the band edges", "method": {"name": "r²SCAN with spin–orbit coupling", "program": "dft", "known_error": "In our tests on 11 semiconductors with no atom heavier than tellurium, r²SCAN's split-off energies were typically 5% under the measured ones (in Carrier and Wei, arXiv:cond-mat/0403409), while its gaps are usually too narrow, and its spin splittings have had only one test against measurement (Sakano et al., arXiv:1205.3005)."}, "notes": ["The bands, and so the gap, were made self-consistent with spin–orbit coupling, with no atom moved.", "Coordinates of k are in the reciprocal axes of the conventional cell.", "The remaining notes are on the crystal's structure and ground state.", "The gap in r²SCAN+rVV10 is typically 20 to 30% too narrow, by our tests."], "structure": {"cell": {"a": 10.047, "c": 9.964}, "sites": [["Ba", "8g", 0.0667, 0.3095, 0.9334], ["Ba", "8g", 0.0803, 0.1633, 0.3097], ["As", "2a", 0, 0, 0], ["As", "8g", 0.1328, 0.2454, 0.6228], ["I", "2c", 0, 0.5, 0.25]], "relaxed_in": "r²SCAN+rVV10", "starting_structure": "a calculated one from the Alexandria database"}, "values": {"r²SCAN_gap_without_the_coupling_eV": 1.38, "r²SCAN_gap_with_the_coupling_eV": 1.31, "valence_top_at": "near k = (0.02, 0.02, 0)", "conduction_bottom_at": "Γ", "valence_spin_splitting_meV": 6, "valence_spin_splitting_coefficient_α_eV_Å": 0.17, "conduction_spin_splitting_meV": 0, "conduction_spin_splitting_coefficient_α_eV_Å": "under 0.05"}, "ground_state": {"method": "r²SCAN+rVV10", "program": "dft", "energy_above_hull_meV_per_atom": 0, "magnetic_order": "none"}, "notes_on_the_results": {"notes": ["Without the coupling, the valence edge at Γ has three levels within 59 meV. With it, the second pair of levels there lies 41 meV lower than the first, and the third 282 meV lower. The closest fit to one threefold level has a split-off energy of 257 meV. That doesn't count as a value, since without the coupling another level lies 397 meV lower, and the coupling here may be strong enough to mingle the two.", "Without the coupling, the conduction edge isn't a threefold level that lies clear of the other bands, so it gets no split-off energy.", "Spins at the valence edge: the band's two branches lie 6.4 meV apart. The edge lies 0.018 Å⁻¹ from Γ, where time reversal makes them meet, and 1.1 meV higher than the band there. Near Γ they part by 2αk, with a linear coefficient α of 0.17 eV Å across [0 0 1] and next to nothing along it. The spins turn the opposite way to k as k goes round the point, in Dresselhaus's pattern. Their component along any one axis makes up at most 50% of their squared length, with each direction of k weighted by its splitting squared. Rashba's pattern makes up 0% of the spins' squared length, with the same weights.", "Spins at the conduction edge: the band's two branches lie within 1 meV of each other. Near Γ they have no splitting that is linear in k, or one with a coefficient under 0.05 eV Å. The fit gives about 0.011, which is too small to be resolved here."]}, "run_times": {"this_property": ["r²SCAN single point, 2 runs (14 atoms): 23 s (3×3×3 k-mesh) and 57 s (72 k-points) on 4 vCPUs (Intel Xeon).", "r²SCAN single point with band energies, 2 runs (14 atoms, 3×3×3 k-mesh): 27 s (bands at 3 k-points) and 61 s (bands at 27 k-points) on 4 vCPUs (Intel Xeon).", "r²SCAN+SOC single point with band energies (14 atoms, 3×3×3 k-mesh, with a search for the band edges over many further k-points): 2.2 min on 16 vCPUs (Intel Xeon).", "Together these used 46 vCPU-minutes."]}}